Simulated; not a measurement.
{"series": "Sn adatoms at steps of Os", "what_changes": "the step", "about": "These values are gathered from the members' own records, and the series may have further members that aren't given here. A pair of members is compared in the methods that have both. The methods disagree on it if two put it in opposite orders, each by more than any stated margin, and it's otherwise too close to tell if one is within that margin. Signs are counted likewise. A percentage is null where the mean size is within the margin. Agreement between methods doesn't show that they're right.", "quantities": [{"quantity": "barrier for hopping along the step's foot, in eV", "methods_and_checks": ["Plane-wave PAW in the DFT code. Sites and paths were searched on a learned potential that was corrected to each member's first method, and were converged in every semilocal one, while any hybrid's values are single points. The steps lie only four to six rows apart, and wider terraces weren't tried. That, the slab's thinness and its k-mesh can each move a small value by a large part of itself. A barrier for hopping is the highest saddle on the lowest route that was found from the adatom's lowest site to a copy of it, less that site's energy. Against 5 measured barriers along steps, r²SCAN+rVV10's median error is 35% (0.27 eV), and against 10 measured Ehrlich–Schwoebel barriers it is 0.15 eV (120% of their mean size), with 0.68 eV the worst. PBEsol's are 39% and 136%, and RPBE's 30% and 98%. Always guessing the median measured value would err by 18% and 0.05 eV (44%), so both miss our marks. It was noticed afterwards that one measured descent probably counts from a trap at the step's brink. Counted so, r²SCAN+rVV10's median error falls to 0.10 eV (85%), which still misses. Real steps have kinks, at which descent can be easier."], "members": [{"member": "a B step (with a triangular microfacet) of Os(0001)", "r²SCAN+rVV10": 0.336, "PBEsol": 0.354, "RPBE": 0.27}, {"member": "an A step (with a square microfacet) of Os(0001)", "r²SCAN+rVV10": 0.629, "PBEsol": 0.605, "RPBE": 0.524}], "agreement": {"margin": 0.02, "all methods": {"on_each_member's_sign": {"agree": 2, "disagree": 0}, "on_each_pair's_order": {"agree": 1, "disagree": 0}}, "PBEsol against r²SCAN+rVV10": {"on_each_member's_sign": {"agree": 2, "disagree": 0}, "on_each_pair's_order": {"agree": 1, "disagree": 0}, "mean_difference": -0.003, "mean_absolute_difference_as_percent_of_the_mean_size": 4.4, "mean_absolute_difference_in_changes_between_members_as_percent_of_their_mean_size": 14.3}, "RPBE against r²SCAN+rVV10": {"on_each_member's_sign": {"agree": 2, "disagree": 0}, "on_each_pair's_order": {"agree": 1, "disagree": 0}, "mean_difference": -0.0855, "mean_absolute_difference_as_percent_of_the_mean_size": 17.7, "mean_absolute_difference_in_changes_between_members_as_percent_of_their_mean_size": 13.3}}}, {"quantity": "Ehrlich–Schwoebel barrier, by a hop, in eV", "methods_and_checks": ["Plane-wave PAW in the DFT code. Sites and paths were searched on a learned potential that was corrected to each member's first method, and were converged in every semilocal one, while any hybrid's values are single points. The steps lie only four to six rows apart, and wider terraces weren't tried. That, the slab's thinness and its k-mesh can each move a small value by a large part of itself. An Ehrlich–Schwoebel barrier is the descent's saddle less that of the terrace's hop. Against 5 measured barriers along steps, r²SCAN+rVV10's median error is 35% (0.27 eV), and against 10 measured Ehrlich–Schwoebel barriers it is 0.15 eV (120% of their mean size), with 0.68 eV the worst. PBEsol's are 39% and 136%, and RPBE's 30% and 98%. Always guessing the median measured value would err by 18% and 0.05 eV (44%), so both miss our marks. It was noticed afterwards that one measured descent probably counts from a trap at the step's brink. Counted so, r²SCAN+rVV10's median error falls to 0.10 eV (85%), which still misses. Real steps have kinks, at which descent can be easier."], "members": [{"member": "a B step (with a triangular microfacet) of Os(0001)", "r²SCAN+rVV10": 0.308, "PBEsol": 0.316, "RPBE": 0.271}, {"member": "an A step (with a square microfacet) of Os(0001)", "r²SCAN+rVV10": 0.093, "PBEsol": 0.104, "RPBE": 0.04}], "agreement": {"margin": 0.02, "all methods": {"on_each_member's_sign": {"agree": 2, "disagree": 0}, "on_each_pair's_order": {"agree": 1, "disagree": 0}}, "PBEsol against r²SCAN+rVV10": {"on_each_member's_sign": {"agree": 2, "disagree": 0}, "on_each_pair's_order": {"agree": 1, "disagree": 0}, "mean_difference": 0.0095, "mean_absolute_difference_as_percent_of_the_mean_size": 4.7, "mean_absolute_difference_in_changes_between_members_as_percent_of_their_mean_size": 1.4}, "RPBE against r²SCAN+rVV10": {"on_each_member's_sign": {"agree": 2, "disagree": 0}, "on_each_pair's_order": {"agree": 1, "disagree": 0}, "mean_difference": -0.045, "mean_absolute_difference_as_percent_of_the_mean_size": 22.4, "mean_absolute_difference_in_changes_between_members_as_percent_of_their_mean_size": 7.4}}}, {"quantity": "energy at the step's foot, from the terrace, in eV", "methods_and_checks": ["Plane-wave PAW in the DFT code. Sites and paths were searched on a learned potential that was corrected to each member's first method, and were converged in every semilocal one, while any hybrid's values are single points. The steps lie only four to six rows apart, and wider terraces weren't tried. That, the slab's thinness and its k-mesh can each move a small value by a large part of itself. It is negative where the step's foot binds the adatom more strongly than the terrace does. It wasn't checked against measurements."], "members": [{"member": "a B step (with a triangular microfacet) of Os(0001)", "r²SCAN+rVV10": -0.663, "PBEsol": -0.714, "RPBE": -0.505}, {"member": "an A step (with a square microfacet) of Os(0001)", "r²SCAN+rVV10": -1.292, "PBEsol": -1.257, "RPBE": -1.05}], "agreement": {"margin": 0.02, "all methods": {"on_each_member's_sign": {"agree": 2, "disagree": 0}, "on_each_pair's_order": {"agree": 1, "disagree": 0}}, "PBEsol against r²SCAN+rVV10": {"on_each_member's_sign": {"agree": 2, "disagree": 0}, "on_each_pair's_order": {"agree": 1, "disagree": 0}, "mean_difference": -0.008, "mean_absolute_difference_as_percent_of_the_mean_size": 4.4, "mean_absolute_difference_in_changes_between_members_as_percent_of_their_mean_size": 13.7}, "RPBE against r²SCAN+rVV10": {"on_each_member's_sign": {"agree": 2, "disagree": 0}, "on_each_pair's_order": {"agree": 1, "disagree": 0}, "mean_difference": 0.2, "mean_absolute_difference_as_percent_of_the_mean_size": 20.5, "mean_absolute_difference_in_changes_between_members_as_percent_of_their_mean_size": 13.4}}}, {"quantity": "adsorption energy at the step's foot, in eV", "methods_and_checks": ["Plane-wave PAW in the DFT code. Sites and paths were searched on a learned potential that was corrected to each member's first method, and were converged in every semilocal one, while any hybrid's values are single points. The steps lie only four to six rows apart, and wider terraces weren't tried. That, the slab's thinness and its k-mesh can each move a small value by a large part of itself. An adsorption energy is from the clean slab and the free atom, and is negative where the atom binds. Against 26 measured adsorption energies of metal atoms, nearly all on metals, r²SCAN+rVV10's median error is 26% (0.53 eV; always guessing the measured median gives 15%), and it binds too strongly in 21. That misses our mark of 10%."], "members": [{"member": "a B step (with a triangular microfacet) of Os(0001)", "r²SCAN+rVV10": -5.372, "PBEsol": -5.478, "RPBE": -4.39}, {"member": "an A step (with a square microfacet) of Os(0001)", "r²SCAN+rVV10": -5.961, "PBEsol": -5.984, "RPBE": -4.893}], "agreement": {"margin": 0.02, "all methods": {"on_each_member's_sign": {"agree": 2, "disagree": 0}, "on_each_pair's_order": {"agree": 1, "disagree": 0}}, "PBEsol against r²SCAN+rVV10": {"on_each_member's_sign": {"agree": 2, "disagree": 0}, "on_each_pair's_order": {"agree": 1, "disagree": 0}, "mean_difference": -0.0645, "mean_absolute_difference_as_percent_of_the_mean_size": 1.1, "mean_absolute_difference_in_changes_between_members_as_percent_of_their_mean_size": 14.1}, "RPBE against r²SCAN+rVV10": {"on_each_member's_sign": {"agree": 2, "disagree": 0}, "on_each_pair's_order": {"agree": 1, "disagree": 0}, "mean_difference": 1.03, "mean_absolute_difference_as_percent_of_the_mean_size": 18.1, "mean_absolute_difference_in_changes_between_members_as_percent_of_their_mean_size": 14.6}}}]}